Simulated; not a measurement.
{"formula": "Y2Pt4SnGe3", "space_group": "P-4m2", "property": "orbital make-up of the electronic states", "method": {"name": "r²SCAN, with Löwdin's projections of the states", "program": "our DFT code", "known_error": "In our tests on 61 crystals, our DFT code and VASP agreed within 0.05 eV on a centre and 1 point on a share nine times in ten, but another choice of orbitals often changes a share by 10 to 60% of itself, and typically moves a centre by 0.1 eV, or by 0.3 for an early metal's d and 0.7 for a metal's p."}, "notes": ["Our DFT code projects the states on free atoms' orbitals, made orthogonal by Löwdin's method, and our own script averages over energy, so counts and shares are approximate.", "A shell's centre is the mean energy of the middle 80% of its filled states, over all its element's atoms, and its marks are the means around their 10% and 90% points. Its count includes its share of the bonds, so a formally empty shell has one too.", "Energies are from the Fermi level, and states are counted down to −12 eV, or −17 for Y 4d, Sn 5s, Sn 5p, Ge 4s and Ge 4p. A shell may have gaps between its marks, so its centre is a mean and needn't be a level. Weight in a distant band can pull a mark far out, and the centre too.", "Densities of states are of both spins, and are converged to about 5%, except beside narrow peaks and in dips. Those at the Fermi level are averaged over about 0.1 eV, so beside a steep edge they take in its tail.", "The rest of the states lies in shells that aren't named, such as most elements' outer s, or in no orbital, as between the atoms. Most metals' empty p shells aren't projected on, so their neighbours' counts and shares take in part of that weight.", "The d shell of Y is wide enough to take in part of the neighbours' states, so its weight in the filled states and at the Fermi level can be too high.", "These states are calculated without spin–orbit coupling, which would split Pt 5d and Sn 5p."], "values": {"filled_shells": {"Y 4d": {"electrons_per_atom": 2.0, "centre_eV": -2.73, "lower_mark_eV": -7.8, "upper_mark_eV": -0.3}, "Pt 5d": {"electrons_per_atom": 9.0, "centre_eV": -3.99, "lower_mark_eV": -5.9, "upper_mark_eV": -2.0}, "Sn 5s": {"electrons_per_atom": 1.3, "centre_eV": -8.17, "lower_mark_eV": -11.5, "upper_mark_eV": -2.0}, "Sn 5p": {"electrons_per_atom": 2.7, "centre_eV": -4.2, "lower_mark_eV": -9.0, "upper_mark_eV": -0.8}, "Ge 4s": {"electrons_per_atom": 1.4, "centre_eV": -9.48, "lower_mark_eV": -11.3, "upper_mark_eV": -3.0}, "Ge 4p": {"electrons_per_atom": 2.9, "centre_eV": -4.12, "lower_mark_eV": -7.0, "upper_mark_eV": -0.8}}, "states_at_the_fermi_level_per_eV_per_atom": 0.63, "mean_states_per_eV_per_atom_in_ranges_from_the_fermi_level": {"−1.5 to 0 eV": 0.47, "−0.3 to 0 eV": 0.6, "0 to 0.3 eV": 0.51, "0 to 1.5 eV": 0.36}, "shares_at_the_fermi_level_percent": {"Pt 5d": 34, "Y 4d": 27, "Ge 4p": 22, "Sn 5p": 5, "Ge 4s": 3, "Sn 5s": 2, "the rest": 8}, "states_at_the_fermi_level_per_eV_per_atom_of_its_element": {"Y 4d": 0.84, "Pt 5d": 0.55, "Sn 5s": 0.1, "Sn 5p": 0.29, "Ge 4s": 0.06, "Ge 4p": 0.46}}, "structure": {"cell": {"a": 4.158, "c": 11.029}, "sites": [["Y", "2g", 0, 0.5, 0.232], ["Pt", "1a", 0, 0, 0], ["Pt", "1b", 0.5, 0.5, 0], ["Pt", "2g", 0, 0.5, 0.6507], ["Sn", "1c", 0.5, 0.5, 0.5], ["Ge", "1d", 0, 0, 0.5], ["Ge", "2g", 0, 0.5, 0.8684]], "relaxed_in": "r²SCAN", "starting_structure": "a calculated one from the Alexandria database"}, "ground_state": {"method": "r²SCAN", "program": "our DFT code", "energy_above_hull_meV_per_atom": 64, "magnetic_order": "none"}, "notes_on_the_results": {"notes": ["Within 1.5 eV of the Fermi level the density of states, per eV and atom and averaged over about 0.1 eV, is highest (0.68) at −0.05 eV. Within 1.5 eV of the Fermi level it is lowest (0.29) at +1.25 eV."]}, "run_times": {"this_property": ["Our DFT code, r²SCAN single point with density of states (10 atoms, 324 k-points, 1,536-point k-mesh for the density of states): 58 s on 16 vCPUs (Intel Xeon)."]}}